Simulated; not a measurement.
{"formula": "LaYBiTe", "space_group": "R3m", "property": "Bader charges", "method": {"name": "r²SCAN+rVV10, with Bader's analysis of the density", "program": "our DFT code", "known_error": "In our tests on over 100 crystals, our DFT code's and VASP's mean charges of an element differed by 0.01 e in the median, and by about 0.3 e at most, in perchlorates, where our DFT code's match a calculation with all the electrons."}, "notes": ["A Bader charge is not an oxidation state: in a salt it's usually smaller, and in an alloy it also counts how the atoms share the space.", "Our own script averages the atoms' charges, and gives any maximum of the density on a bond between two like atoms of a non-metal or metalloid to those atoms.", "Electrons between the atoms, as in an electride, count as an atom's unless the density has a maximum there.", "The values leave out spin–orbit coupling."], "structure": {"cell": {"a": 4.515, "c": 22.08}, "sites": [["La", "3a", 0, 0, 0], ["Y", "3a", 0, 0, 0.5017], ["Bi", "3a", 0, 0, 0.2461], ["Te", "3a", 0, 0, 0.756]], "relaxed_in": "r²SCAN+rVV10", "starting_structure": "a calculated one from the Alexandria database"}, "values": {"mean_charges_e": {"La": 1.5, "Y": 1.69, "Bi": -1.71, "Te": -1.49}, "mean_basin_volumes_Å3": {"La": 24.8, "Y": 17.6, "Bi": 44.7, "Te": 42.9}}, "ground_state": {"method": "r²SCAN+rVV10", "program": "our DFT code", "energy_above_hull_meV_per_atom": 16, "magnetic_order": "none"}, "run_times": {"this_property": ["Our DFT code, r²SCAN+rVV10 single point with Bader charges (4 atoms, 1,728 k-points): 41 s on 4 vCPUs (AMD EPYC)."]}}